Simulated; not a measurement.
{"formula": "Ca(H2PO4)2·H2O", "space_group": "P-1", "property": "relaxed structure and formation energy", "method": {"name": "r²SCAN+rVV10", "program": "dft", "known_error": "On layered crystals in our tests, it missed measured formation enthalpies by 0.08 eV per atom and volumes by 1.9% on average. Its competing phases and elements may have used any of our builds. Put on one zero, their energies agreed within 0.13 meV per atom in nine of ten, but about one magnetic run in fifty ended in another state."}, "notes": ["A learned potential took the relaxation's first steps, and DFT finished it. No distortion of lower symmetry was looked for, except any that an order of spins or orbitals brings, so the crystal may be unstable against one.", "The hull is built from a list of measured and predicted phases of these elements, in the same method. Most of those were relaxed by a learned potential and then loosely by DFT, which in a few left the potential's cell as it was.", "The formation energy leaves out zero-point energy, which matters with so much hydrogen.", "A label such as H1 counts that element's sites, in the structure's order.", "The formation energy is relative to fcc Ca, H₂ molecules, black P (measured enthalpies usually start from red P or else from white P, which lies higher) and O₂ molecules.", "Our list of phases has no other structure of this formula, so none was compared.", "The gap in r²SCAN+rVV10 is typically 20 to 30% too narrow, by our tests."], "structure": {"cell": {"a": 5.582, "b": 6.139, "c": 11.851, "alpha": 93.12, "beta": 96.38, "gamma": 114.05}, "sites": [["Ca", "2i", 0.0388, 0.2746, 0.1035], ["H", "2i", 0.0462, 0.2147, 0.4922], ["H", "2i", 0.0494, 0.639, 0.3079], ["H", "2i", 0.1611, 0.618, 0.6948], ["H", "2i", 0.3105, 0.4338, 0.7927], ["H", "2i", 0.3416, 0.7928, 0.522], ["H", "2i", 0.4363, 0.0452, 0.1954], ["P", "2i", 0.2708, 0.1136, 0.3738], ["P", "2i", 0.4692, 0.2226, 0.902], ["O", "2i", 0.0698, 0.5015, 0.7458], ["O", "2i", 0.1504, 0.2763, 0.4288], ["O", "2i", 0.1735, 0.8716, 0.4216], ["O", "2i", 0.2143, 0.0984, 0.2456], ["O", "2i", 0.2384, 0.1593, 0.9671], ["O", "2i", 0.253, 0.6718, 0.0348], ["O", "2i", 0.4061, 0.9779, 0.8281], ["O", "2i", 0.4178, 0.7538, 0.594], ["O", "2i", 0.4787, 0.4153, 0.817]], "relaxed_in": "r²SCAN+rVV10", "before_relaxation": {"source": "a measured one from the Crystallography Open Database", "space_group": "P-1", "cell": {"a": 5.626, "b": 6.256, "c": 11.889, "alpha": 92.93, "beta": 96.66, "gamma": 114.23}, "sites": [["Ca", "2i", 0.0395, 0.2728, 0.1028], ["H", "2i", 0.0302, 0.2047, 0.4874], ["H", "2i", 0.0535, 0.639, 0.3021], ["H", "2i", 0.1407, 0.6122, 0.6936], ["H", "2i", 0.3157, 0.4343, 0.7949], ["H", "2i", 0.3562, 0.786, 0.5183], ["H", "2i", 0.4385, 0.0408, 0.1955], ["P", "2i", 0.2643, 0.1129, 0.3726], ["P", "2i", 0.4689, 0.2231, 0.9025], ["O", "2i", 0.0656, 0.5031, 0.7475], ["O", "2i", 0.1222, 0.2571, 0.4213], ["O", "2i", 0.1769, 0.8759, 0.4188], ["O", "2i", 0.2226, 0.1029, 0.2455], ["O", "2i", 0.2408, 0.1594, 0.9668], ["O", "2i", 0.2564, 0.673, 0.0338], ["O", "2i", 0.4063, 0.9851, 0.8278], ["O", "2i", 0.4313, 0.741, 0.587], ["O", "2i", 0.4783, 0.4137, 0.8191]]}}, "values": {"formation_energy_eV_per_atom": -1.944, "energy_above_hull_meV_per_atom": 0, "cohesive_energy_eV_per_atom": 4.66, "band_gap_eV": 6.2, "gap_is_direct": false, "least_direct_gap_eV": 6.24, "density_g_per_cm3": 2.29, "volume_Å3_per_atom": 10.18, "magnetic_order": "none", "dimensions_of_bonding": 2, "is_polar": false, "nearest_neighbours_Å": {"H–O": 0.98, "P–O": 1.5, "Ca–O": 2.3}, "neighbours": {"Ca": "8 O at 2.30 to 2.61 Å", "H1, H4, H5 and H6": "1 O at 1.00 to 1.01 Å, facing 1 O at 1.57 to 1.65 Å (O–H···O 167 to 173°)", "H2 and H3": "1 O at 0.98 Å, facing 1 O at 1.76 to 1.92 Å (O–H···O 155 to 163°)", "P1 and P2": "4 O at 1.50 to 1.58 Å", "O1": "2 H at 0.98 Å (103° apart) and 1 Ca at 2.47 Å", "O2 and O8": "1 H at 1.00 Å and 1 P at 1.56 to 1.58 Å", "O3": "1 P at 1.52 Å", "O4": "1 P at 1.51 Å and 1 Ca at 2.38 Å", "O5 and O6": "1 P at 1.50 Å and 2 Ca at 2.30 to 2.51 Å", "O7 and O9": "1 H at 1.00 to 1.01 Å, 1 P at 1.58 Å and 1 Ca at 2.58 to 2.61 Å"}, "shortest_distances_of_other_pairs_Å": {"Ca–Ca": 3.9}, "lowest_mixture_of_other_formulas": [{"formula": "CaH4P2O8", "space_group": "P-1", "share_of_atoms": 0.833, "formation_energy_eV_per_atom": -2.12, "structure_is_from": "the Materials Project"}, {"formula": "H2O", "space_group": "R-3", "share_of_atoms": 0.167, "formation_energy_eV_per_atom": -1.067, "structure_is_from": "the Materials Project"}], "energy_above_that_mixture_meV_per_atom": 0}, "measured": ["Measured at an unlisted temperature: a = 5.626 Å, b = 6.256 Å, c = 11.889 Å, α = 92.93°, β = 96.66° and γ = 114.23° (Schroeder et al., Acta Crystallographica B 31, 9, 1975; COD 2106434). The relaxed volume is 2.8% smaller. In the measured cell, the relaxed fractional coordinates put every atom within 0.17 Å of its measured place.", "Measured: density 2.22 g/cm³ (288 to 298 K).", "Measured: density 2.22 g/cm³ (triclinic, 291 K, relative density).", "Measured: density 2.22 g/cm³ (triclinic, 289 K).", "Measured: formation enthalpy -3409.7 kJ/mol for Ca(H2PO4)2(H2O) (single crystal, 298 K).", "Measured: formation enthalpy -3418 kJ/mol for Ca(H2PO4)2(H2O) (298 K).", "Measured: formation enthalpy -3410 kJ/mol for Ca(H2PO4)2(H2O) (triclinic).", "Measured: volume 10.47 Å³/atom (diffraction)."], "notes_on_the_results": {"notes": ["Through its 8 O, Ca shares edges with 2 Ca and 2 P, and corners with 3 P. Through its 4 O, P1 shares a corner with 1 Ca. Through its 4 O, P2 shares edges with 2 Ca, and corners with 2 Ca.", "The strongest bonds, judged by their lengths, form layers, and the shortest contact between those is H–O at 1.62 Å. Between atoms other than H it is O–O at 2.61 Å.", "The relaxed crystal is itself among the listed phases, one from the Materials Project, and the Materials Project or the COD lists a sample in its space group.", "No moments survive from a start with parallel spins.", "The band gap is indirect, from the zone-boundary point k = (0, 0.5, 0) to Γ. The least direct gap lies at Γ. Here k is in the reciprocal axes of the conventional cell."]}, "run_times": {"relaxation_and_ground_state": ["The learned potential PET-MAD, first guess at the structure, which DFT may not use (36 atoms): 14 s on 4 vCPUs (Intel Xeon).", "r²SCAN+rVV10 single point (36 atoms, 30 k-points, spin-polarised): 13 s on 16 vCPUs (AMD EPYC).", "r²SCAN+rVV10 relaxation, 2 runs (36 atoms): 20 s (30 k-points, 11 steps) and 24 s (120 k-points, 2 steps) on 16 vCPUs (AMD EPYC).", "r²SCAN+rVV10 single point with band energies, 2 runs (36 atoms, 30 k-points): 10 s (bands at 15 k-points) and 20 s (bands at 111 k-points) on 16 vCPUs (AMD EPYC).", "Together these used 24 vCPU-minutes."]}}